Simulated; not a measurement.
{"formula": "C12H18Br2N2O2", "space_group": "P-1", "property": "Bader charges", "method": {"name": "r²SCAN+rVV10, with Bader's analysis of the density", "program": "our DFT code", "known_error": "In our tests on over 100 crystals, our DFT code's and VASP's mean charges of an element differed by 0.01 e in the median, and by about 0.3 e at most, in perchlorates, where our DFT code's match a calculation with all the electrons."}, "notes": ["Sites are numbered by element in the order of the structure's list, and are given only where an element's atoms differ by 0.05 e or more.", "A Bader charge is not an oxidation state: in a salt it's usually smaller, and in an alloy it also counts how the atoms share the space.", "Our own script averages the atoms' charges, and gives any maximum of the density on a bond between two like atoms of a non-metal or metalloid to those atoms."], "caution": "The crystal's structure or ground state is in some doubt; see the notes after the results.", "structure": {"cell": {"a": 7.012, "b": 9.943, "c": 11.174, "alpha": 107.37, "beta": 99.19, "gamma": 94.09}, "sites": [["C", "2i", 0.0122, 0.2139, 0.3024], ["C", "2i", 0.0242, 0.0743, 0.3027], ["C", "2i", 0.0465, 0.1863, 0.811], ["C", "2i", 0.0709, 0.0474, 0.8081], ["C", "2i", 0.1018, 0.3255, 0.4074], ["C", "2i", 0.1329, 0.0549, 0.4114], ["C", "2i", 0.1251, 0.2983, 0.9187], ["C", "2i", 0.1864, 0.0283, 0.915], ["C", "2i", 0.2171, 0.1702, 0.5147], ["C", "2i", 0.264, 0.1438, 0.02], ["C", "2i", 0.2728, 0.4238, 0.6275], ["C", "2i", 0.2943, 0.3966, 0.1375], ["H", "2i", 0.0387, 0.7886, 0.2676], ["H", "2i", 0.0685, 0.7608, 0.7777], ["H", "2i", 0.1001, 0.4358, 0.4115], ["H", "2i", 0.11, 0.4081, 0.9265], ["H", "2i", 0.1544, 0.9506, 0.4189], ["H", "2i", 0.165, 0.4314, 0.1746], ["H", "2i", 0.1557, 0.4449, 0.6817], ["H", "2i", 0.2181, 0.9244, 0.9189], ["H", "2i", 0.2988, 0.1608, 0.6022], ["H", "2i", 0.3159, 0.5163, 0.6002], ["H", "2i", 0.3533, 0.136, 0.106], ["H", "2i", 0.3685, 0.4822, 0.1134], ["H", "2i", 0.3914, 0.3626, 0.2056], ["H", "2i", 0.3961, 0.3963, 0.6836], ["H", "2i", 0.3934, 0.7935, 0.2896], ["H", "2i", 0.4104, 0.786, 0.1512], ["H", "2i", 0.4223, 0.8222, 0.6404], ["H", "2i", 0.4953, 0.0265, 0.2691], ["O", "2i", 0.4698, 0.8356, 0.2409], ["O", "2i", 0.4894, 0.8737, 0.727], ["N", "2i", 0.2003, 0.3031, 0.5117], ["N", "2i", 0.2298, 0.2757, 0.021], ["Br", "2i", 0.2572, 0.6652, 0.9471], ["Br", "2i", 0.2658, 0.6928, 0.4272]], "relaxed_in": "r²SCAN+rVV10", "starting_structure": "a measured one from the Crystallography Open Database"}, "values": {"mean_charges_e": {"C": 0.21, "H": 0.23, "O": -1.24, "N": -1.34, "Br": -0.74}, "charges_of_unlike_sites_e": {"C1": 0.03, "C2": 0.02, "C3": 0.02, "C4": 0.01, "C5": 0.47, "C6": 0.02, "C7": 0.49, "C8": 0.02, "C9": 0.47, "C10": 0.45, "C11": 0.27, "C12": 0.28, "H1": 0.12, "H2": 0.15, "H3": 0.15, "H4": 0.16, "H5": 0.12, "H6": 0.08, "H7": 0.09, "H8": 0.14, "H9": 0.17, "H10": 0.09, "H11": 0.21, "H12": 0.1, "H13": 0.08, "H14": 0.09, "H15": 0.58, "H16": 0.6, "H17": 0.58, "H18": 0.62}, "mean_basin_volumes_Å3": {"C": 10.3, "H": 4.9, "O": 21.1, "N": 11.0, "Br": 40.8}}, "ground_state": {"method": "r²SCAN+rVV10", "program": "our DFT code", "energy_above_hull_meV_per_atom": 173, "magnetic_order": "none"}, "notes_on_the_results": {"notes": ["The remaining notes are on the crystal's structure and ground state.", "In our tests on crystals of molecules, so narrow a gap in r²SCAN+rVV10 was typically 25 to 40% narrower than HSE06's, which may itself be too narrow."]}, "run_times": {"this_property": ["Our DFT code, r²SCAN+rVV10 single point with Bader charges (72 atoms, 60 k-points): 58 s on 16 vCPUs (Intel Xeon)."]}}